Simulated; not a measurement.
{"formula": "Ca5Ag2Au2", "space_group": "Cmce", "property": "Mössbauer parameters", "of": {"nucleus": "197Au"}, "method": {"name": "r²SCAN", "program": "dft", "known_error": "Those of linear gold(I) were 11 to 38% too small, and those of square-planar gold(III) up to 1.9 mm/s off, most of all where the measured one is near zero."}, "notes": ["Spin–orbit coupling is left out, which can move the gradients at and beside Au. In our tests it moved some heavy elements' by next to nothing, and Bi's in Bi₂Se₃ by over half.", "The line was fitted to shifts from −1.47 to +2.45 mm/s, so one outside that range may be further off."], "values": {"sites": {"Au": {"isomer_shift_mm_per_s": null, "quadrupole_splitting_mm_per_s": -1.27, "Vzz_1e21_V_per_m2": -11.9, "asymmetry": 0.04, "Vzz_axis": "towards a neighbouring Au"}}}, "structure": {"cell": {"a": 15.616, "b": 7.862, "c": 7.994}, "sites": [["Ca", "4a", 0, 0, 0], ["Ca", "16g", 0.1349, 0.1723, 0.3305], ["Ag", "8d", 0.2064, 0, 0], ["Au", "8f", 0, 0.1274, 0.6282]], "relaxed_in": "r²SCAN", "starting_structure": "a calculated one from the Alexandria database"}, "ground_state": {"method": "r²SCAN", "program": "dft", "energy_above_hull_meV_per_atom": 42, "magnetic_order": "none"}, "notes_on_the_results": {"notes": ["The parameters are for atoms at rest. Velocities are for the γ ray of 77.3 keV. The splitting has the sign of eQVzz, for the ground level's tabulated quadrupole moment Q of +547 mb (Stone, IAEA, INDC(NDS)-0833, 2021).", "At Au the isomer shift comes out as +6.84 mm/s.", "By Löwdin's projections in the DFT code, Au's d orbitals hold 9.70 electrons, and dxy + dx²−y² − (dxz + dyz)/2 − dz² is 0.00, with z along the axis of Vzz. These counts move charge from anions to cations, so they compare only between sites with like neighbours, and to about 0.03 electron. A positive imbalance makes Vzz more positive, but uneven p orbitals, which aren't counted, often outweigh it.", "The isomer shift is against a source in Pt, from the density at the nucleus by a straight line that is fitted to the measured shifts of 12 sites. It misses those by nearly a fifth of their range, so the shift isn't given as a value."]}, "run_times": {"this_property": ["r²SCAN single point with electric field gradients (18 atoms, 384 k-points): 7.1 min on 4 vCPUs (Intel Xeon).", "r²SCAN single point with electric field gradients on a coarser k-mesh as a check (18 atoms, 200 k-points): 43 s on 4 vCPUs (AMD EPYC).", "r²SCAN single point (18 atoms, 200 k-points): 27 s on 16 vCPUs (AMD EPYC).", "Together these used 39 vCPU-minutes."]}}